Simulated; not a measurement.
{"material": "amorphous La₀.₇Al₀.₃O₁.₅ on GaN", "family": "amorphous insulators on GaN and silicon carbide", "design": {"channel": "GaN", "host": "La", "guest": "Al", "share": 0.3, "nitrogen": 0}, "what": "one cell of amorphous La₀.₇Al₀.₃O₁.₅", "formula": "Al12La28O60", "method": "Quenched from the melt with the learned potential PET-MAD, which also gave the vibrations, and relaxed with its cell in r²SCAN (our DFT code). The gap with vibrations is from one snapshot, so its difference from the gap at rest is noisy. A gap is at Γ. It passes over one filled level for every 20 anions, and up to as many empty ones that are spread over fewer than ten atoms. The optical permittivity is from r²SCAN in VASP.", "check_against_measurements": {"summary": "Barriers for holes were compared with 18 photoemission values from three groups, mostly of simple oxides on GaN. A change of insulator within one group's values was 0.63 eV off, against 1.03 eV for predicting no change, but among the metal oxides alone it was hardly better than predicting no change. Barriers for electrons failed the same check (1.6 eV off, no better than no change), and oxynitrides, the interface's own dipole and the other properties are unchecked.", "properties": {"barrier for holes": {"bar": "missed, with an error in a change of 0.63 eV, where 0.5 was allowed and predicting no change gives 1.03", "least_change_taken_as_resolved": "0.65 eV"}}, "failed": {"barrier for electrons": "an error in a change of 1.63 eV, against a bar of 0.50 and 1.60 for predicting no change"}}, "known_limit": "Against 12 measured cases on GaN and SiC, ten of this method's conduction edges were within about 0.8 eV, as often high as low. MgO's was about 3 eV too low, and that of an oxide of Al and Ti 1.5 eV too high. So a change in the barrier for electrons between insulators was no better than predicting none.", "caveats": ["By our own rule, a cell is partly crystallised if its cations' strongest Bragg peak is over half a perfect crystal's. Glassy ones have 0.15 to 0.4 of it, and some lie between.", "The hybrid's gaps of these glasses can miss those of real films by about 2 eV either way. Silica's is 9.9 eV against a measured 8.9 (Afanas'ev and Stesmans, 2000), and MgO's barriers on GaN are 2.3 eV for holes and 0.1 for electrons, against a measured 1.2 and 2.8 (Supardan and colleagues, 2019)."], "quench_ps": 13.8, "partly_crystallised": false, "density_g_cm3": 5.345, "optical_permittivity_zz": 3.713, "gap_ev": {"r2scan": 3.955, "hse06": 4.94, "dielectric_dependent_pbe0": 5.85, "dielectric_dependent_pbe0_with_vibrations": 5.602}, "cations": {"Al": {"anions_around": 4.0, "median_bond_angstrom": 1.768}, "La": {"anions_around": 6.643, "median_bond_angstrom": 2.479}}, "largest_force_left_ev_angstrom": 0.051, "structure_from_learned_potential": {"lattice_angstrom": [[11.699, 0.0, 0.0], [0.0, 11.699, 0.0], [0.0, 0.0, 11.699]], "sites_fractional": [["La", 0.7987, 0.7193, 0.7221], ["La", 0.6057, 0.5736, 0.546], ["O", 0.9062, 0.8716, 0.1128], ["Al", 0.7017, 0.9962, 0.7803], ["Al", 0.7974, 0.96, 0.1617], ["O", 0.0989, 0.7827, 0.3357], ["La", 0.9258, 0.1165, 0.6708], ["Al", 0.4507, 0.1466, 0.8607], ["O", 0.0376, 0.9504, 0.7322], ["O", 0.565, 0.8709, 0.3693], ["La", 0.8544, 0.4988, 0.9557], ["O", 0.4971, 0.2803, 0.9094], ["La", 0.3408, 0.7303, 0.8214], ["Al", 0.8843, 0.219, 0.1342], ["O", 0.5461, 0.3504, 0.2286], ["O", 0.5369, 0.2445, 0.4312], ["O", 0.2071, 0.7005, 0.9755], ["La", 0.4105, 0.285, 0.0929], ["O", 0.8241, 0.0634, 0.8407], ["O", 0.4428, 0.4951, 0.4035], ["La", 0.4456, 0.8585, 0.5385], ["La", 0.8715, 0.4201, 0.3997], ["La", 0.6474, 0.1534, 0.274], ["O", 0.4586, 0.048, 0.5333], ["O", 0.777, 0.6497, 0.0721], ["O", 0.7981, 0.5179, 0.6058], ["O", 0.4332, 0.6536, 0.6508], ["O", 0.0016, 0.5755, 0.4094], ["La", 0.9558, 0.905, 0.9148], ["O", 0.3067, 0.4342, 0.1805], ["La", 0.2191, 0.0414, 0.787], ["O", 0.0263, 0.1959, 0.1708], ["Al", 0.5401, 0.3815, 0.3745], ["O", 0.0819, 0.1837, 0.7745], ["Al", 0.6259, 0.7918, 0.2588], ["La", 0.5543, 0.1964, 0.6254], ["La", 0.6228, 0.7363, 0.9783], ["La", 0.1009, 0.8652, 0.5668], ["O", 0.2797, 0.9091, 0.4353], ["La", 0.7058, 0.2145, 0.9469], ["O", 0.5824, 0.0779, 0.8262], ["O", 0.891, 0.4947, 0.2016], ["La", 0.6719, 0.5109, 0.1826], ["La", 0.7756, 0.8862, 0.4746], ["Al", 0.1054, 0.6207, 0.9022], ["La", 0.3207, 0.1182, 0.4114], ["O", 0.1448, 0.1631, 0.5036], ["O", 0.5716, 0.1432, 0.0985], ["O", 0.9781, 0.6865, 0.8493], ["O", 0.0442, 0.3247, 0.3692], ["O", 0.3013, 0.8556, 0.1906], ["O", 0.718, 0.0201, 0.632], ["O", 0.8872, 0.3064, 0.0148], ["O", 0.5471, 0.6862, 0.1822], ["O", 0.8065, 0.0956, 0.0954], ["O", 0.9339, 0.7537, 0.5812], ["O", 0.3557, 0.1278, 0.2129], ["La", 0.455, 0.9714, 0.105], ["Al", 0.8211, 0.384, 0.6801], ["O", 0.6581, 0.7579, 0.5842], ["O", 0.1842, 0.5638, 0.7817], ["La", 0.3427, 0.6692, 0.1186], ["O", 0.5012, 0.4156, 0.6382], ["O", 0.7539, 0.7322, 0.3161], ["O", 0.2882, 0.8756, 0.6921], ["O", 0.0633, 0.5025, 0.9875], ["La", 0.3208, 0.4999, 0.5967], ["La", 0.9882, 0.119, 0.3622], ["O", 0.3586, 0.084, 0.9606], ["O", 0.9368, 0.4266, 0.7718], ["O", 0.1378, 0.4004, 0.6064], ["O", 0.8683, 0.2912, 0.5695], ["O", 0.7998, 0.0047, 0.3075], ["O", 0.6593, 0.8929, 0.1442], ["O", 0.6693, 0.4586, 0.3902], ["O", 0.7148, 0.8581, 0.8383], ["O", 0.1975, 0.2838, 0.0226], ["O", 0.4561, 0.5963, 0.9483], ["Al", 0.2078, 0.8841, 0.3042], ["La", 0.0194, 0.5692, 0.6308], ["O", 0.3794, 0.1687, 0.7323], ["O", 0.6993, 0.5976, 0.8372], ["O", 0.7107, 0.32, 0.7599], ["O", 0.439, 0.8257, 0.9759], ["La", 0.0949, 0.3925, 0.1573], ["O", 0.1798, 0.6596, 0.5408], ["La", 0.5544, 0.4595, 0.839], ["Al", 0.3156, 0.464, 0.3256], ["La", 0.9182, 0.6955, 0.2189], ["Al", 0.1314, 0.649, 0.3985], ["O", 0.6713, 0.4182, 0.0083], ["O", 0.1238, 0.9776, 0.9542], ["O", 0.2721, 0.3538, 0.4199], ["O", 0.8153, 0.2573, 0.2653], ["Al", 0.1401, 0.3126, 0.4843], ["O", 0.9486, 0.9922, 0.5083], ["O", 0.1428, 0.0193, 0.2867], ["La", 0.1201, 0.3533, 0.8382], ["La", 0.1795, 0.0897, 0.0978], ["O", 0.2366, 0.5901, 0.3133]]}, "structure_after_r2scan": {"lattice_angstrom": [[11.527, 0.088, 0.041], [0.088, 11.749, 0.162], [0.041, 0.162, 11.87]], "sites_fractional": [["La", 0.7944, 0.725, 0.7231], ["La", 0.6085, 0.5736, 0.5427], ["O", 0.9073, 0.8701, 0.1111], ["Al", 0.7034, 0.9992, 0.784], ["Al", 0.7993, 0.9605, 0.1622], ["O", 0.0957, 0.7832, 0.3356], ["La", 0.9303, 0.1164, 0.6701], ["Al", 0.4502, 0.1528, 0.8625], ["O", 0.0422, 0.9497, 0.7324], ["O", 0.5606, 0.8714, 0.3662], ["La", 0.8528, 0.4984, 0.951], ["O", 0.4937, 0.285, 0.9089], ["La", 0.3428, 0.7265, 0.8201], ["Al", 0.8839, 0.2214, 0.1359], ["O", 0.5426, 0.3494, 0.2345], ["O", 0.5411, 0.2406, 0.4333], ["O", 0.2022, 0.701, 0.9681], ["La", 0.4121, 0.2886, 0.0931], ["O", 0.8274, 0.0641, 0.8408], ["O", 0.4387, 0.4942, 0.4033], ["La", 0.4477, 0.8572, 0.5387], ["La", 0.8727, 0.42, 0.4035], ["La", 0.6442, 0.153, 0.2734], ["O", 0.4534, 0.047, 0.5375], ["O", 0.7802, 0.6455, 0.0718], ["O", 0.797, 0.5187, 0.6084], ["O", 0.4353, 0.6462, 0.6564], ["O", 0.9947, 0.5786, 0.4166], ["La", 0.958, 0.9021, 0.914], ["O", 0.3109, 0.4444, 0.1755], ["La", 0.2236, 0.0389, 0.7877], ["O", 0.0278, 0.2008, 0.1734], ["Al", 0.5392, 0.3794, 0.3784], ["O", 0.0863, 0.185, 0.7737], ["Al", 0.6245, 0.7918, 0.2599], ["La", 0.5526, 0.1918, 0.6252], ["La", 0.624, 0.7356, 0.9816], ["La", 0.1047, 0.8659, 0.5675], ["O", 0.2795, 0.9046, 0.4328], ["La", 0.7083, 0.2149, 0.9472], ["O", 0.5835, 0.0824, 0.8294], ["O", 0.897, 0.4926, 0.2069], ["La", 0.6719, 0.5055, 0.1823], ["La", 0.7787, 0.8858, 0.4742], ["Al", 0.1047, 0.6172, 0.8977], ["La", 0.32, 0.1148, 0.4065], ["O", 0.1446, 0.1607, 0.5036], ["O", 0.5733, 0.1449, 0.0975], ["O", 0.975, 0.6833, 0.8446], ["O", 0.0436, 0.3237, 0.3695], ["O", 0.2982, 0.8557, 0.1887], ["O", 0.7174, 0.0193, 0.6367], ["O", 0.8863, 0.3077, 0.0154], ["O", 0.5472, 0.6871, 0.1842], ["O", 0.8111, 0.0972, 0.0976], ["O", 0.9321, 0.7582, 0.5828], ["O", 0.3575, 0.1268, 0.2103], ["La", 0.4553, 0.9709, 0.1024], ["Al", 0.8222, 0.385, 0.6833], ["O", 0.6543, 0.7594, 0.5819], ["O", 0.1853, 0.5591, 0.7804], ["La", 0.341, 0.6717, 0.1138], ["O", 0.5064, 0.4133, 0.6335], ["O", 0.7547, 0.7328, 0.3177], ["O", 0.2894, 0.8729, 0.6904], ["O", 0.0625, 0.5011, 0.9858], ["La", 0.3216, 0.4993, 0.5919], ["La", 0.9873, 0.1203, 0.3614], ["O", 0.3583, 0.0854, 0.9599], ["O", 0.9403, 0.426, 0.7704], ["O", 0.1398, 0.4012, 0.5959], ["O", 0.8637, 0.2915, 0.5753], ["O", 0.8016, 0.0015, 0.3061], ["O", 0.6598, 0.8937, 0.1452], ["O", 0.6681, 0.4577, 0.3901], ["O", 0.7177, 0.8608, 0.843], ["O", 0.2009, 0.2858, 0.025], ["O", 0.4557, 0.5973, 0.9492], ["Al", 0.2067, 0.8827, 0.3039], ["La", 0.0186, 0.5693, 0.6311], ["O", 0.3786, 0.1745, 0.7356], ["O", 0.6976, 0.6012, 0.8392], ["O", 0.7139, 0.3282, 0.771], ["O", 0.4372, 0.8253, 0.9765], ["La", 0.0951, 0.3953, 0.1581], ["O", 0.1805, 0.6599, 0.5382], ["La", 0.5531, 0.4629, 0.8358], ["Al", 0.3148, 0.4624, 0.3212], ["La", 0.9185, 0.6938, 0.2182], ["Al", 0.1263, 0.6493, 0.4002], ["O", 0.6655, 0.4191, 0.0115], ["O", 0.1218, 0.9827, 0.9542], ["O", 0.2754, 0.3431, 0.4081], ["O", 0.8121, 0.2577, 0.2646], ["Al", 0.1435, 0.31, 0.4806], ["O", 0.9477, 0.995, 0.5095], ["O", 0.1422, 0.0195, 0.287], ["La", 0.1234, 0.3496, 0.8419], ["La", 0.1774, 0.0898, 0.097], ["O", 0.2237, 0.582, 0.3126]]}, "run_times": ["r²SCAN and HSE06 on the channel's crystal in our DFT code (4 atoms): 11 s on 16 vCPUs (Intel Xeon).", "melt, quench and vibrations of the glass with PET-MAD, 6 runs (100 atoms): 1,392 to 1,941 s each on 4 vCPUs (AMD EPYC).", "r²SCAN relaxation of the glass in our DFT code, 6 runs (100 atoms): 110 to 1,092 s each on 16 vCPUs (AMD EPYC, Intel Xeon).", "levels of the glass in our DFT code, once with HSE06 and twice with dielectric-dependent PBE0, 6 runs (100 atoms): 223 to 820 s each on 16 vCPUs (AMD EPYC, Intel Xeon).", "melt and quench of the insulator on the channel with PET-MAD, 10 runs (277 atoms): 650 to 2,382 s each on 16 vCPUs (AMD EPYC, Intel Xeon).", "r²SCAN relaxation of the stack in our DFT code, 10 runs (367 atoms): 335 to 1,178 s each on 16 vCPUs (AMD EPYC, Intel Xeon)."]}